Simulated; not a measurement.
{"formula": "Mg2ZnS3", "space_group": "Cc", "property": "point defect", "of": {"defect": "Mg vacancy", "site": ["Mg", "4a", 0, 0.0836, 0]}, "method": {"name": "r²SCAN supercell at one k-point, searched from several starting structures in PBEsol, corrected for its size, and set against HSE06's band edges", "program": "VASP 6.6.1, with our DFT code for the band edges and the permittivity, and pydefect 0.10.1 for the correction", "known_error": "This sort of defect wasn't checked systematically, but donors' levels deeper than 0.1 eV were 0.4 eV from measured ones on average, and anion vacancies' 0.6 eV, and localised holes were up to 0.8 eV too deep; formation energies were 0.5 eV off for Schottky and Frenkel pairs, nearly all in halides, and a like calculation of neutral oxygen vacancies was 0.8 eV off."}, "notes": ["At a charge of 0 or above, the vacancy's holes can bond the anions around it in many ways. So further starting structures brought those anions together, or moved one towards the empty site. The most promising new structures, if any, were also relaxed in r²SCAN, and count where it finds them clearly lower. A still lower one isn't ruled out.", "The remaining notes are on the crystal's structure and ground state.", "The gap in r²SCAN is typically 20 to 30% too narrow, by our tests."], "caution": "Some of these results are doubtful; see the notes after them.", "structure": {"cell": {"a": 6.821, "b": 11.833, "c": 6.811, "beta": 109.32}, "sites": [["Mg", "4a", 0, 0.0836, 0], ["Mg", "4a", 0.001, 0.2529, 0.5003], ["Zn", "4a", 0.0017, 0.4187, 0.0016], ["S", "4a", 0.3662, 0.4156, 0.1202], ["S", "4a", 0.3795, 0.2439, 0.6211], ["S", "4a", 0.3816, 0.0777, 0.1346]], "relaxed_in": "r²SCAN", "starting_structure": "a calculated one from the Alexandria database"}, "values": {"host_band_gap_eV": 4.1, "stable_charges": [3, 2, -1, -2], "further_charges_may_be_stable": true, "transition_levels": [{"charges": "+3/+2", "above_valence_band_eV": 0.41, "below_conduction_band_eV": 3.69}, {"charges": "+2/-1", "above_valence_band_eV": 0.97, "below_conduction_band_eV": 3.13}, {"charges": "-1/-2", "above_valence_band_eV": 2.14, "below_conduction_band_eV": 1.96, "kind": "hole localised at the defect"}], "formation_energy_with_fermi_level_at_valence_band_top_eV": {"+4": 0.94, "+3": 0.55, "+2": 0.95, "0": 2.92, "-1": 3.86, "-2": 6.0}, "formation_energy_with_fermi_level_in_mid_gap_eV": 1.81, "growth_for_these_energies": {"favours_the_defect": "most", "chemical_potentials_from_elements_at_0_K_eV": {"Mg": -3.35}, "in_equilibrium_with": ["the phases into which the crystal would decompose, in its place", "elemental S", "solid MgS from the Materials Project"]}, "opposite_growth": {"chemical_potentials_from_elements_at_0_K_eV": {"Mg": -1.39}, "in_equilibrium_with": ["the phases into which the crystal would decompose, in its place", "elemental Zn", "solid MgS from the Materials Project", "solid ZnS from the Materials Project"], "adds_to_formation_energy_eV": 1.96}, "unpaired_electrons": {"+3": 1, "+2": 0, "-1": 1, "-2": 0}, "capture_of_a_carrier": {"charge_before": -1, "captures": "electron", "zero_phonon_line_eV": 1.96, "relaxation_energy_eV": 0.53, "mean_phonon_energy_meV": 33, "huang_rhys_factor": 16.0, "classical_barrier_to_nonradiative_capture_eV": 0.97, "emission_peak_if_radiative_eV": 1.43, "emission_width_at_300_K_eV": 0.41}}, "ground_state": {"method": "r²SCAN", "program": "our DFT code", "energy_above_hull_meV_per_atom": 31, "magnetic_order": "none"}, "notes_on_the_results": {"notes": ["Charges from +4 to −2 were calculated, in a supercell of 48 atoms whose images lie 10.4 Å apart. There, at one mean-value k-point, away from Γ, VASP relaxed 54 defect structures with PBEsol, and then, with r²SCAN, the best at each charge that the defect held. A relaxation stops, often at its first step in the second functional, once it is predicted to gain under 4 meV more in the first or 8 meV in the second, and that gain is counted. One that runs out of steps may have up to 50 meV left. The size correction (after Kumagai and Oba) uses a static permittivity of 7.0. Of two sites it is on the one that is lowest at a charge of −2, by 0.02 eV in PBEsol. Its other charges were started only there, and on another site its levels may differ.", "Aligned by the mean electrostatic potential, HSE06's valence-band top lies 0.46 eV below r²SCAN's, and its conduction-band bottom 0.05 eV above r²SCAN's, whose gap is 3.59 eV with the supercell's settings. Unless it is said below, a deep level stays put while those edges move, so its depth changes by that edge's shift.", "The level (+2/−1) is where those two charges cross, but the charge +1 may be stable between them, since no state was found that holds its electron, but with a calculated band mass of 0.26 free-electron masses that would be bound too tightly for a hydrogen-like model. Whatever that state's energy, the charges +2 and 0 cross 0.98 eV above the valence-band top and 3.11 eV below the conduction-band bottom. At the level (−1/−2) the hole is localised on a single S (one with 2 Mg and 1 Zn neighbours). Its energy is taken from the orbital that it empties, in the distorted cell with that orbital filled, since r²SCAN would spread it out, and moves with the valence-band top from r²SCAN to HSE06.", "At a charge of −2, its 4 nearest S (at first 2.45 Å away) move by under 0.05 Å on average. At a charge of +2, one S atom nearby moves 3.1 Å, into the empty site, and then has 3 S at 2.32 to 2.42 Å. At a charge of +3, with one unpaired electron and 80% of the atoms' spin on two S, one S atom nearby moves 2.6 Å, into the empty site, and then has 2 S at 2.09 Å. At a charge of −1 the defect has the localised hole. 74% of its orbital is on one S. The S's bond to Zn, of 2.26 Å, lengthens by 0.10 Å, and its 2 bonds to Mg, of 2.37 Å, lengthen by 0.11 Å. The S moves 0.23 Å relative to those neighbours.", "At a charge of 0 it or the atoms near it can rearrange, but the best such structure that was found misses being stable by 0.04 eV where it comes nearest: one S atom nearby moves 1.3 Å towards the site, and then has 1 S at 2.13 Å and 2 Mg at 2.58 Å.", "These energies put the crystal 31 meV per atom above its competing phases of other formulas, so it is taken as level with them, which narrows the chemical potentials' range or fixes them.", "At a charge of −1 the defect can capture an electron from the conduction-band bottom, which frees 1.96 eV. The atoms then move, by 2.6 amu^½ Å in mass-weighted distance, and give 0.53 eV to phonons, so the emission peaks at 1.43 eV. Of that relaxation, 0.16 eV is the correction for the cell's size, mostly for the ions' polarisation beyond it. The motion and its forces are only those within the cell. By the forces that set off that motion, the phonons' mean energy is 33 meV, and so the Huang–Rhys factor is 16. That makes the band 0.31 eV wide at half its height in the cold, and 0.41 eV at 300 K. The two states' parabolas cross 0.97 eV up, which is the classical barrier to capture without light. Any error in HSE06's gap passes into these energies. Stiff modes rule the phonons' mean energy, so the Huang–Rhys factor is a lower bound. In our tests in GaN, this method's emission peaks were 0.15 to 0.9 eV too low.", "These further numbers aren't settled. A state at a charge of +1 isn't counted, since this method can't put a further, loosely held hole on the same footing as the trapped first one. If it is counted, then by r²SCAN's own states, at +4, +3, +2, +1, 0, −1 and −2, without the trapped one, the metastable (+2/+1) lies 1.14 eV above the valence-band top.", "With the Fermi level less than 1.10 eV below the conduction-band bottom its energy is below zero, so it would form until it had pushed the Fermi level back.", "At a charge of +4, where it isn't stable, the last carriers may be the band's own, which only so small a cell holds near the defect. The size correction reaches 3.3 eV, so the energy at a charge of +4 and +3 is less sure. The level (+3/+2) lies inside r²SCAN's own valence band, and would leave the gap if it moved with that edge to HSE06's. At a charge of +2 it has in effect become S on Mg's site beside a vacancy of S. No barrier to that change was calculated, so a plain vacancy may persist, with other levels. Only the nearest neighbours are listed, so longer bonds may be left out. HSE06 often makes so wide a gap too narrow, by a few tenths of an eV or, in the widest, by over 2 eV, so levels may lie further from one edge or both than is given, and one just inside the true gap may be missed. The edges' error also passes into the formation energies of charged states, and of those with a shallow or localised carrier."]}, "run_times": {"this_property": ["Our DFT code, r²SCAN single point (12 atoms, 36 k-points): 10 s on 4 vCPUs (Intel Xeon Platinum 8488C).", "Our DFT code, HSE06 single point with band energies (12 atoms, 3×3×3 k-mesh, bands at 2 k-points): 57 s on 16 vCPUs (AMD EPYC).", "Our DFT code, r²SCAN single point with band energies (12 atoms, 80 k-points, bands at 4 k-points): 16 s on 4 vCPUs (Intel Xeon 6975P-C).", "Our DFT code, r²SCAN DFPT Γ-point phonons, permittivity and Born charges with their ground state (12 atoms, 36 k-points, further k-points of its own for the field's response): 44 s on 16 vCPUs (AMD EPYC).", "pydefect, finite-size charge corrections, 58 runs: 2 to 4 s each on 4 vCPUs, summing to 2.4 min.", "Its runs, timed or not, include those on the perfect crystal, and any on an element, but not those behind its hull of competing phases."]}}